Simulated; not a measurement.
{"formula": "La5CuTi2O7S5", "space_group": "Pnma", "property": "spin–orbit splittings at the band edges", "method": {"name": "r²SCAN with spin–orbit coupling", "program": "dft", "known_error": "In our tests on 11 semiconductors with no atom heavier than tellurium, r²SCAN's split-off energies were typically 5% under the measured ones (in Carrier and Wei, arXiv:cond-mat/0403409), while its gaps are usually too narrow, and its spin splittings have had only one test against measurement (Sakano et al., arXiv:1205.3005)."}, "notes": ["The bands, and so the gap, were made self-consistent with spin–orbit coupling, with no atom moved.", "The crystal has an inversion, which with time reversal keeps every level twofold, so no band's spins are split.", "The remaining notes are on the crystal's structure and ground state.", "r²SCAN puts Cu's and Ag's filled d levels too high, so such a compound's gap is typically 0.8 to 1.5 eV too narrow, and can close."], "structure": {"cell": {"a": 19.443, "b": 3.956, "c": 18.247}, "sites": [["La", "4c", 0.0124, 0.25, 0.1222], ["La", "4c", 0.1063, 0.25, 0.4999], ["La", "4c", 0.1953, 0.25, 0.2109], ["La", "4c", 0.318, 0.25, 0.4692], ["La", "4c", 0.4595, 0.25, 0.8029], ["Cu", "4c", 0.3578, 0.25, 0.1452], ["Ti", "4c", 0.1226, 0.25, 0.8267], ["Ti", "4c", 0.3032, 0.25, 0.8852], ["O", "4c", 0.0292, 0.25, 0.8067], ["O", "4c", 0.0737, 0.25, 0.2452], ["O", "4c", 0.2001, 0.25, 0.4021], ["O", "4c", 0.2051, 0.25, 0.8909], ["O", "4c", 0.325, 0.25, 0.7898], ["O", "4c", 0.3798, 0.25, 0.3422], ["O", "4c", 0.3938, 0.25, 0.9224], ["S", "4c", 0.0684, 0.25, 0.9671], ["S", "4c", 0.1722, 0.25, 0.7081], ["S", "4c", 0.2806, 0.25, 0.0457], ["S", "4c", 0.3699, 0.25, 0.6188], ["S", "4c", 0.4684, 0.25, 0.0944]], "relaxed_in": "r²SCAN", "starting_structure": "a measured one from the Crystallography Open Database"}, "values": {"r²SCAN_gap_without_the_coupling_eV": 1.5, "r²SCAN_gap_with_the_coupling_eV": 1.49, "valence_top_at": "Γ", "conduction_bottom_at": "Γ", "valence_spin_splitting_meV": 0, "valence_spin_splitting_coefficient_α_eV_Å": 0, "conduction_spin_splitting_meV": 0, "conduction_spin_splitting_coefficient_α_eV_Å": 0}, "measured": ["Measured: band gap 1.9 eV."], "ground_state": {"method": "r²SCAN", "program": "dft", "energy_above_hull_meV_per_atom": 0, "magnetic_order": "none"}, "notes_on_the_results": {"notes": ["Without the coupling, neither edge is a threefold level that lies clear of the other bands, so no split-off energy is given."]}, "run_times": {"this_property": ["r²SCAN+SOC single point with band energies (80 atoms, 8 k-points, with a search for the band edges over many further k-points): 3.6 min on 16 vCPUs (AMD EPYC)."]}}